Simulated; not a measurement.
{"formula": "TaNi5Pt6", "space_group": "Cmmm", "property": "magnetic ground state among collinear orders", "method": {"name": "r²SCAN", "program": "dft", "known_error": "On metals of V to Ni other than oxides and halides in our tests, it told rightly whether a magnet has a net moment or is an antiferromagnet in 82 of 96, made strong magnets' net moments 14% too large on average, and gave moments to 13 of 22 that have no magnetic order. Its competing phases and elements may have used any of our builds. Put on one zero, their energies agreed within 0.13 meV per atom in nine of ten, but about one magnetic run in fifty ended in another state."}, "notes": ["The moments are spins alone, and a site's is that within a sphere whose radius is about 0.4 of its atom's shortest bond.", "A label such as Ni1 counts that element's sites, in the structure's order.", "The values with spin–orbit coupling rest on a further run, with no atom moved and the spins started along c. All the others leave it out.", "Moments that are too large can reverse the polarisation's sign, as they do in iron.", "In our tests r²SCAN made most magnetic metals' net moments too large, a few by over half. A weak moment can be several times too large, and even a large one may not be real."], "caution": "Some of these results are doubtful; see the notes after them.", "values": {"magnetic_order": "ferromagnetic", "kind_of_order_is_decided_in_this_method": true, "net_moment_μB_per_formula_unit": 4.63, "magnetisation_T": 0.33, "site_moments_μB": {"Ta": -0.1, "Ni1": 0.89, "Ni2": 0.61, "Ni3": 0.92, "Pt1": 0.16, "Pt2": 0.21}, "spin_polarisation_at_fermi_level_percent": -56, "with_spin_orbit": {"sizes_of_spin_moments_μB": {"Ni": {"from": 0.59, "to": 0.9}, "Pt": 0.18}, "net_spin_moment_μB_per_formula_unit": 4.47}, "without_it_on_the_same_k_points": {"sizes_of_spin_moments_μB": {"Ni": {"from": 0.63, "to": 0.92}, "Pt": 0.19}, "net_spin_moment_μB_per_formula_unit": 4.66}, "list_of_orders": [{"order": "parallel spins", "energy_meV_per_magnetic_atom": 0}, {"order": "spins opposed in none of the Ni1–Ni3 pairs at 2.67 Å, none of the Ni3–Ni3 pairs at 2.83 Å and all of the Ni1–Ni1 pairs at 7.36 Å (1.0 μB on only 3/5 of the Ni)", "energy_meV_per_magnetic_atom": 15.7}, {"order": "spins opposed in all of the Ni1–Ni3 pairs at 2.67 Å, none of the Ni2–Ni2 pairs at 2.72 Å, none of the Ni3–Ni3 pairs at 2.83 Å, none of the Ni2–Ni3 pairs at 3.68 Å, none of the Ni1–Ni1 pairs at 7.36 Å and none of the Ni2–Ni2 pairs at 7.36 Å", "energy_meV_per_magnetic_atom": 17.9}]}, "structure": {"cell": {"a": 3.854, "b": 11.509, "c": 7.358}, "sites": [["Ta", "2a", 0, 0, 0], ["Ni", "2d", 0, 0, 0.5], ["Ni", "4i", 0, 0.3333, 0], ["Ni", "4j", 0, 0.3399, 0.5], ["Pt", "4l", 0, 0.5, 0.2497], ["Pt", "8n", 0, 0.1686, 0.2544]], "relaxed_in": "r²SCAN", "starting_structure": "a calculated one from the Open Quantum Materials Database"}, "ground_state": {"method": "r²SCAN", "program": "dft", "energy_above_hull_meV_per_atom": 6}, "notes_on_the_results": {"notes": ["By their coarse meshes of k-points, the list's energies can be several meV off.", "The polarisation is averaged over about 0.1 eV, and is negative since it favours the minority spin.", "This is the lowest state found from 26 collinear starts. The list's distances and energies, per Ni, are from rougher runs with fewer k-points, on the structure relaxed from parallel spins. With the two compared states relaxed and with the full k-points, the best other state (spins opposed in none of the Ni1–Ni3 pairs at 2.67 Å, none of Ni2–Ni2 at 2.72 Å, none of Ni3–Ni3 at 2.83 Å, half of Ni2–Ni3 at 3.68 Å, all of Ni1–Ni1 at 7.36 Å and none of Ni2–Ni2 at 7.36 Å) lies 12.5 meV per Ni higher. The list leaves out further states, from +18.4 up."]}}